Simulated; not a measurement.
{"formula": "Pt5GaP", "space_group": "P4/mmm", "property": "electron–phonon coupling and superconductivity", "method": {"name": "An attempt at harmonic phonons and their coupling to the electrons by linear response in r²SCAN, without spin–orbit coupling", "program": "dft", "known_error": "In our tests, several metals that have been made had an imaginary phonon in PBEsol, and of the 48 that didn't, three had one in r²SCAN."}, "structure": {"cell": {"a": 3.913, "c": 6.888}, "sites": [["Pt", "1a", 0, 0, 0], ["Pt", "4i", 0, 0.5, 0.2903], ["Ga", "1c", 0.5, 0.5, 0], ["P", "1b", 0, 0, 0.5]], "relaxed_in": "r²SCAN", "starting_structure": "a calculated one from the Materials Project"}, "values": {"electron_phonon_coupling_lambda": null, "superconducting_temperature_K": null}, "ground_state": {"method": "r²SCAN", "program": "dft", "energy_above_hull_meV_per_atom": 0, "magnetic_order": "none"}, "notes_on_the_results": {"notes": ["No value is given. In r²SCAN it has an imaginary harmonic phonon, of 3.3i meV at q = (0.33, 0.33, 0.5) in the reciprocal axes of the cell that is given. The crystal may distort, or be held by its atoms' own motion, or the functional may be wrong. A mode this small can also come from too few k-points. In that phonon, Pt has 96% of the atoms' mean square displacement. That displacement is 68% in the plane of a and b and 32% along c. Of the mean square motion between Pt and its nearest neighbours (Ga, Pt and P), 15% is along the bonds and the rest across them. Spin–orbit coupling is left out, which may matter with Pt."]}, "run_times": {"this_property": ["r²SCAN single point, 2 runs (7 atoms): 5 s (96 k-points) and 11 s (810 k-points) on 4 vCPUs (AMD EPYC).", "r²SCAN relaxation (7 atoms, 384 k-points, 3 steps): 10 s on 4 vCPUs (AMD EPYC).", "r²SCAN DFPT electron–phonon coupling with its ground state, Boltzmann resistivity and Eliashberg equations, stopped early after an imaginary phonon (7 atoms, 486 k-points, 18-point q-mesh): 2.0 min on 60 vCPUs (Intel Xeon).", "Together these used 2.0 vCPU-hours."]}}